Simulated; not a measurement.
{"formula": "C22H20Mn2N4O12P2", "space_group": "P-1", "property": "orbital make-up of the electronic states", "method": {"name": "r²SCAN+rVV10, with Löwdin's projections of the states", "program": "our DFT code", "known_error": "In our tests on 61 crystals, our DFT code and VASP agreed within 0.05 eV on a centre and 1 point on a share nine times in ten, but another choice of orbitals often changes a share by 10 to 60% of itself, and typically moves a centre by 0.1 eV, or by 0.3 for an early metal's d and 0.7 for a metal's p."}, "notes": ["Our DFT code projects the states on free atoms' orbitals, made orthogonal by Löwdin's method, and our own script averages over energy, so counts and shares are approximate.", "A shell's centre is the mean energy of the middle 80% of its filled states, over all its element's atoms, and its marks are the means around their 10% and 90% points. Its count includes its share of the bonds, so a formally empty shell has one too.", "Energies are from the valence-band top, and states are counted down to −12 eV. A shell may have gaps between its marks, so its centre is a mean and needn't be a level. Weight in a distant band can pull a mark far out, and the centre too.", "The shares of the highest filled and the lowest empty state are means over any states that are degenerate with them. Those within 0.3 eV can differ, since a flatter band nearby can outweigh that state.", "The rest of the states lies in shells that aren't named, such as most elements' outer s, or in no orbital, as between the atoms. Most metals' empty p shells aren't projected on, so their neighbours' counts and shares take in part of that weight.", "The remaining notes are on the crystal's structure and ground state.", "Without a U, the gap in r²SCAN+rVV10 of a compound with moments on an open d shell can be several times too narrow.", "r²SCAN+rVV10 can choose the wrong magnetic order, or give one to a crystal that really has none."], "caution": "Some of these results are doubtful; see the notes after them.", "values": {"filled_shells": {"N 2p": {"electrons_per_atom": 3.4, "centre_eV": -5.37, "lower_mark_eV": -9.4, "upper_mark_eV": -3.0}, "H 1s": {"electrons_per_atom": 0.6, "centre_eV": -7.38, "lower_mark_eV": -10.6, "upper_mark_eV": -4.6}, "Mn 3d": {"electrons_per_atom": 5.2, "centre_eV": -1.61, "lower_mark_eV": -4.7, "upper_mark_eV": 0.0}, "C 2p": {"electrons_per_atom": 2.5, "centre_eV": -6.18, "lower_mark_eV": -9.7, "upper_mark_eV": -2.9}, "P 3p": {"electrons_per_atom": 1.1, "centre_eV": -7.42, "lower_mark_eV": -10.0, "upper_mark_eV": -4.5}, "O 2p": {"electrons_per_atom": 4.9, "centre_eV": -5.11, "lower_mark_eV": -9.1, "upper_mark_eV": -2.8}}, "shares_within_0.3_eV_of_the_valence_band_top_percent": {"Mn 3d": 66, "O 2p": 15, "N 2p": 8, "C 2p": 2, "H 1s": 1, "the rest": 6}, "shares_within_0.3_eV_of_the_conduction_band_bottom_percent": {"C 2p": 69, "N 2p": 24, "Mn 3d": 2, "O 2p": 1, "the rest": 4}, "shares_of_the_highest_filled_state_percent": {"Mn 3d": 64, "N 2p": 13, "O 2p": 11, "C 2p": 3, "H 1s": 1, "the rest": 7}, "shares_of_the_lowest_empty_state_percent": {"C 2p": 68, "N 2p": 24, "Mn 3d": 2, "O 2p": 1, "the rest": 4}}, "structure": {"cell": {"a": 7.841, "b": 9.284, "c": 9.383, "alpha": 94.81, "beta": 99.55, "gamma": 107.52}, "sites": [["N", "2i", 0.0543, 0.2947, 0.1304], ["N", "2i", 0.2188, 0.9338, 0.8105], ["H", "2i", 0.0874, 0.3701, 0.736], ["H", "2i", 0.1424, 0.8621, 0.2171], ["H", "2i", 0.2475, 0.7697, 0.4306], ["H", "2i", 0.2643, 0.4957, 0.2007], ["H", "2i", 0.2737, 0.0684, 0.1663], ["H", "2i", 0.2968, 0.5516, 0.9479], ["H", "2i", 0.3628, 0.04, 0.6626], ["H", "2i", 0.4141, 0.3819, 0.4006], ["H", "2i", 0.4464, 0.734, 0.1623], ["H", "2i", 0.5052, 0.2785, 0.101], ["Mn", "2i", 0.0027, 0.2577, 0.3499], ["C", "2i", 0.0495, 0.7814, 0.1272], ["C", "2i", 0.0586, 0.8052, 0.9837], ["C", "2i", 0.0704, 0.9839, 0.457], ["C", "2i", 0.0795, 0.3474, 0.8465], ["C", "2i", 0.1784, 0.4189, 0.1046], ["C", "2i", 0.1952, 0.9392, 0.9493], ["C", "2i", 0.1959, 0.4493, 0.9647], ["C", "2i", 0.2965, 0.0633, 0.0555], ["C", "2i", 0.3454, 0.0499, 0.7749], ["C", "2i", 0.4269, 0.1832, 0.0172], ["C", "2i", 0.4528, 0.1766, 0.8742], ["P", "2i", 0.2928, 0.584, 0.5393], ["O", "2i", 0.1063, 0.862, 0.4759], ["O", "2i", 0.1365, 0.0781, 0.378], ["O", "2i", 0.1583, 0.6047, 0.629], ["O", "2i", 0.253, 0.4229, 0.4621], ["O", "2i", 0.308, 0.6918, 0.4158], ["O", "2i", 0.4852, 0.6353, 0.6446]], "relaxed_in": "r²SCAN+rVV10", "starting_structure": "a measured one from the Crystallography Open Database"}, "ground_state": {"method": "r²SCAN+rVV10", "program": "our DFT code", "energy_above_hull_meV_per_atom": 183, "magnetic_order": "antiferromagnetic"}, "notes_on_the_results": {"notes": ["What a shell has below the lowest energy that is counted, as in the 2s bands of N, O and F, is left out, so its count can be short. That limit may run through a band here, so the marks and centres of H 1s may depend on it."]}, "run_times": {"this_property": ["Our DFT code, r²SCAN+rVV10 single point with density of states (62 atoms, 36 k-points, 336-point k-mesh for the density of states, spin-polarised): 12 min on 16 vCPUs (AMD EPYC)."]}}